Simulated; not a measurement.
{"formula": "Sc2Pt9In", "space_group": "P4/mmm", "property": "Bader charges", "method": {"name": "r²SCAN, with Bader's analysis of the density", "program": "our DFT code", "known_error": "In our tests on over 100 crystals, our DFT code's and VASP's mean charges of an element differed by 0.01 e in the median, and by about 0.3 e at most, in perchlorates, where our DFT code's match a calculation with all the electrons."}, "notes": ["Sites are numbered by element in the order of the structure's list, and are given only where an element's atoms differ by 0.05 e or more.", "A Bader charge is not an oxidation state: in a salt it's usually smaller, and in an alloy it also counts how the atoms share the space.", "Our own script averages the atoms' charges, and gives any maximum of the density on a bond between two like atoms of a non-metal or metalloid to those atoms.", "Electrons between the atoms, as in an electride, count as an atom's unless the density has a maximum there.", "The values leave out spin–orbit coupling."], "structure": {"cell": {"a": 3.989, "c": 11.984}, "sites": [["Sc", "2g", 0, 0, 0.3335], ["Pt", "1c", 0.5, 0.5, 0], ["Pt", "2e", 0, 0.5, 0.5], ["Pt", "2h", 0.5, 0.5, 0.3345], ["Pt", "4i", 0, 0.5, 0.1704], ["In", "1a", 0, 0, 0]], "relaxed_in": "r²SCAN", "starting_structure": "a calculated one from the Alexandria database"}, "values": {"mean_charges_e": {"Sc": 1.72, "Pt": -0.51, "In": 1.12}, "charges_of_unlike_sites_e": {"Pt1": -0.44, "Pt2": -0.56, "Pt3": -0.53, "Pt4": -0.48}, "mean_basin_volumes_Å3": {"Sc": 9.1, "Pt": 17.7, "In": 12.9}}, "ground_state": {"method": "r²SCAN", "program": "our DFT code", "energy_above_hull_meV_per_atom": 3, "magnetic_order": "none"}, "run_times": {"this_property": ["Our DFT code, r²SCAN single point with Bader charges (12 atoms, 486 k-points): 35 s on 4 vCPUs (AMD EPYC)."]}}